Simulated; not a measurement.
{"formula": "AsO2", "space_group": "Pnma", "property": "refractive index and optical absorption", "method": {"name": "r²SCAN+rVV10 by independent particles, moved to HSE06's gap, without excitons, local fields, phonons or spin–orbit coupling", "program": "our DFT code", "known_error": "In our tests on 54 crystals with direct gaps over 1.2 eV, it missed the refractive index measured below the gap by 3% on average, while Abbe numbers were about a quarter too high, and absorption near the edge was often only half the measured."}, "notes": ["Local fields would lower the index and the absorption most for light polarised perpendicular to its layers. In our tests on four layered semiconductors, that index less the one within the layers was 0.2 to 0.6 too high, so a large birefringence may be half the real one, and a small one many times too small or of the wrong sign.", "Coordinates of k are in the reciprocal axes of the conventional cell.", "The remaining notes are on the crystal's structure and ground state.", "The gap in r²SCAN+rVV10 is typically 20 to 30% too narrow, by our tests."], "caution": "The crystal's structure or ground state is in some doubt; see the notes after the results.", "values": {"refractive_index_at_long_wavelengths": 1.87, "electronic_permittivity": 3.49, "refractive_index_at_589_nm": 1.9, "refractive_index_at_589_nm_by_polarisation": {"along a": 1.9, "along b": 1.91, "along c": 1.89}, "birefringence_at_long_wavelengths": 0.018, "birefringence_at_589_nm": 0.019, "abbe_number": 39, "onset_of_direct_absorption_at_1_per_μm_eV": 5.77, "onset_above_band_gap_eV": 0.23, "onset_of_direct_absorption_at_10_per_μm_eV": 5.95, "direct_absorption_at_589_nm_per_μm": 0, "efficiency_of_an_ideal_solar_cell_0.5_μm_thick_by_direct_absorption_percent": 0.0}, "structure": {"cell": {"a": 8.459, "b": 5.242, "c": 7.251}, "sites": [["As", "4c", 0.0722, 0.25, 0.173], ["As", "4c", 0.2665, 0.25, 0.8043], ["O", "4c", 0.2495, 0.25, 0.0555], ["O", "4c", 0.4069, 0.25, 0.4433], ["O", "8d", 0.0846, 0.5045, 0.321]], "relaxed_in": "r²SCAN+rVV10", "starting_structure": "a measured one from the Crystallography Open Database"}, "ground_state": {"method": "r²SCAN+rVV10", "program": "our DFT code", "energy_above_hull_meV_per_atom": 0, "magnetic_order": "none"}, "notes_on_the_results": {"notes": ["Every transition is moved up by 1.05 eV, which makes the least direct gap 5.74 eV, as in HSE06. The band gap in HSE06 is 5.53 eV, and without phonons nothing is absorbed between the two.", "The transition across r²SCAN+rVV10's least direct gap, at a point near k = (0.03, 0.01, 0.14), is weak: its Kane energy 2|p|²/m is 0.09 eV, as a mean over polarisations (0.01 along a, 0.00 along b and 0.25 along c). The first transition at that point whose mean Kane energy is 1 eV or more lies 0.80 eV higher.", "The polarisations' onsets lie close together: their spread, from where one reaches 1 per μm to where all do, is 0.02 eV.", "Up to 13 eV, the mean ε₂, smoothed, has peaks of 5.5 at 7.6 eV, 3.7 at 9.5 eV, 3.5 at 10.6 eV and 3.6 at 11.9 eV.", "The onsets share the error of HSE06's gap. In our tests on crystals other than halides to which it gave 4 to 6 eV, HSE06 missed 14 measured band gaps by 0.4 eV on average, nearly always too narrow, and 28 edges of absorption by as much, either way.", "The remaining notes are on the crystal's structure and ground state.", "Only estimates put some other structures of this formula higher, so one may still be lower. They rest partly on a stored DFT result in ABINIT's r²SCAN, shifted by a fit to the scale of our DFT code's r²SCAN+rVV10, and partly on structures that a learned potential relaxed, and DFT didn't."]}, "run_times": {"this_property": ["Our DFT code, HSE06 single point with band energies (24 atoms, 24 k-points, bands at 4 k-points): 83 s on 16 vCPUs (AMD EPYC).", "Our DFT code, r²SCAN+rVV10 single point with independent-particle optics, 2 runs (24 atoms, 48 k-points): 30 s (1 k-point for the optics, 45 empty bands) and 7.0 min (70 empty bands) on 4 vCPUs (AMD EPYC).", "Together these used 52 vCPU-minutes."]}}